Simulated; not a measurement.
{"material": "amorphous Si₀.₇Ta₀.₃O₂.₁₅ on Ge", "family": "amorphous insulators on silicon, germanium and other cubic channels", "design": {"channel": "Ge", "host": "Si", "guest": "Ta", "share": 0.3, "nitrogen": 0}, "what": "one cell of amorphous Si₀.₇Ta₀.₃O₂.₁₅", "formula": "Ta10O73Si24", "method": "Quenched from the melt with the learned potential PET-MAD, which also gave the vibrations, and relaxed with its cell in r²SCAN (our DFT code). The gap with vibrations is from one snapshot, so its difference from the gap at rest is noisy. A gap is at Γ. It passes over one filled level for every 20 anions, and up to as many empty ones that are spread over fewer than ten atoms. The optical permittivity is from r²SCAN in VASP.", "check_against_measurements": {"summary": "This method failed its check, against internal photoemission from one group on 12 channels and photoemission from seven groups on silicon. Between channels, a change in the insulator's conduction edge over the channel's valence edge was 0.68 eV off (root mean square), where 0.5 was allowed and predicting no change gives 0.70. A change of insulator was 0.69 eV off for electrons, against 0.64, and 0.87 for holes, against 0.92. Without silica, both were about twice as far off as predicting no change. Against internal photoemission, the conduction edges of insulators other than silica lay 0.5 eV too low on silicon, on average, and 0.5 eV too high on germanium. Barriers for holes were 0.7 eV too high on average, and Al₂O₃'s and HfO₂'s on silicon 0.9 to 2.3 eV too high. Nine of the alloy channels weren't compared, SiGe among them. The channel's gap, which the barrier for electrons subtracts, is unchecked, as are the density, the permittivity and the bonds.", "properties": {}}, "caveats": ["By our own rule, a cell is partly crystallised if its cations' strongest Bragg peak is over half a perfect crystal's. Glassy ones have 0.15 to 0.4 of it, and some lie between.", "The hybrid's gaps of these glasses can miss those of real films by about 2 eV either way. Silica's is 9.9 eV against a measured 8.9 (Afanas'ev and Stesmans, 2000)."], "quench_ps": 13.8, "partly_crystallised": false, "density_g_cm3": 3.8, "optical_permittivity_zz": 2.683, "gap_ev": {"r2scan": 4.712, "hse06": 5.861, "dielectric_dependent_pbe0": 7.858, "dielectric_dependent_pbe0_with_vibrations": 7.887}, "cations": {"Si": {"anions_around": 4.0, "median_bond_angstrom": 1.617}, "Ta": {"anions_around": 5.1, "median_bond_angstrom": 1.935}}, "largest_force_left_ev_angstrom": 0.044, "structure_from_learned_potential": {"lattice_angstrom": [[11.697, 0.0, 0.0], [0.0, 11.697, 0.0], [0.0, 0.0, 11.697]], "sites_fractional": [["O", 0.0745, 0.8017, 0.7386], ["O", 0.6946, 0.2443, 0.5821], ["O", 0.8498, 0.6208, 0.7163], ["O", 0.5094, 0.2115, 0.2049], ["O", 0.6727, 0.6941, 0.9744], ["O", 0.8301, 0.8401, 0.8808], ["Si", 0.0524, 0.823, 0.6041], ["Si", 0.4215, 0.6467, 0.3605], ["Ta", 0.5614, 0.9371, 0.1547], ["Si", 0.9726, 0.3697, 0.2299], ["Si", 0.1793, 0.1204, 0.7876], ["Si", 0.1896, 0.6592, 0.2401], ["Si", 0.6163, 0.4722, 0.3167], ["O", 0.1397, 0.5866, 0.3473], ["O", 0.9125, 0.2431, 0.2356], ["O", 0.204, 0.9822, 0.7801], ["Si", 0.9053, 0.503, 0.6655], ["O", 0.9671, 0.4237, 0.106], ["O", 0.9035, 0.439, 0.3283], ["Ta", 0.9422, 0.4491, 0.9415], ["O", 0.5169, 0.7891, 0.1145], ["O", 0.5073, 0.4713, 0.85], ["O", 0.2648, 0.9217, 0.9851], ["Si", 0.1974, 0.5807, 0.9834], ["O", 0.9198, 0.632, 0.2261], ["O", 0.6418, 0.4082, 0.4385], ["O", 0.4362, 0.6879, 0.6778], ["O", 0.0787, 0.9589, 0.5751], ["O", 0.0233, 0.9259, 0.947], ["O", 0.0571, 0.1431, 0.7297], ["Ta", 0.3312, 0.065, 0.9872], ["Si", 0.7608, 0.2114, 0.9396], ["O", 0.9351, 0.013, 0.1551], ["Ta", 0.7763, 0.6969, 0.8466], ["O", 0.4829, 0.0188, 0.0396], ["O", 0.4466, 0.0119, 0.2602], ["O", 0.9124, 0.8277, 0.3381], ["O", 0.1929, 0.5879, 0.122], ["Si", 0.5401, 0.703, 0.0079], ["O", 0.4222, 0.4664, 0.6356], ["O", 0.3094, 0.1382, 0.1308], ["O", 0.8481, 0.3164, 0.9504], ["O", 0.4159, 0.1087, 0.8529], ["Si", 0.8551, 0.7732, 0.4551], ["O", 0.1174, 0.1266, 0.3], ["O", 0.7212, 0.7982, 0.4707], ["O", 0.6551, 0.0384, 0.671], ["O", 0.9175, 0.8156, 0.57], ["Si", 0.3668, 0.589, 0.6167], ["O", 0.1046, 0.3502, 0.2727], ["O", 0.497, 0.8931, 0.726], ["Si", 0.604, 0.8459, 0.4154], ["O", 0.4965, 0.5793, 0.0491], ["O", 0.3286, 0.2085, 0.3438], ["Ta", 0.9666, 0.1005, 0.2822], ["O", 0.856, 0.5797, 0.9394], ["O", 0.6456, 0.7234, 0.7523], ["O", 0.4837, 0.2792, 0.7302], ["O", 0.0948, 0.503, 0.9345], ["O", 0.0183, 0.5245, 0.5848], ["O", 0.4677, 0.3598, 0.0415], ["Si", 0.5352, 0.9851, 0.6305], ["O", 0.9043, 0.8081, 0.1064], ["O", 0.3229, 0.6893, 0.2728], ["O", 0.1858, 0.7089, 0.9297], ["O", 0.858, 0.1137, 0.6506], ["O", 0.828, 0.0919, 0.9614], ["Si", 0.4428, 0.4773, 0.9731], ["Si", 0.7292, 0.1532, 0.681], ["Si", 0.8511, 0.5662, 0.3249], ["Ta", 0.1455, 0.8613, 0.8774], ["O", 0.3495, 0.6143, 0.4785], ["O", 0.1206, 0.7335, 0.5241], ["Si", 0.5113, 0.4126, 0.7254], ["Ta", 0.0011, 0.0987, 0.581], ["O", 0.6276, 0.3915, 0.2045], ["Si", 0.699, 0.3809, 0.5624], ["O", 0.7149, 0.2073, 0.8078], ["Si", 0.4028, 0.1685, 0.7295], ["O", 0.5434, 0.9292, 0.5061], ["O", 0.1018, 0.7672, 0.222], ["O", 0.7151, 0.5677, 0.3004], ["Si", 0.3963, 0.1389, 0.2401], ["O", 0.639, 0.9081, 0.2988], ["O", 0.9412, 0.4289, 0.7763], ["Si", 0.9616, 0.7637, 0.2219], ["O", 0.9185, 0.0709, 0.4323], ["O", 0.4909, 0.5329, 0.3207], ["O", 0.2007, 0.1505, 0.9214], ["O", 0.2686, 0.1956, 0.7103], ["O", 0.4412, 0.0854, 0.6263], ["O", 0.7064, 0.9437, 0.0804], ["O", 0.3116, 0.5092, 0.9489], ["Ta", 0.8614, 0.9413, 0.0194], ["O", 0.2345, 0.5794, 0.6515], ["O", 0.8265, 0.4309, 0.5761], ["O", 0.471, 0.7458, 0.8946], ["Si", 0.5135, 0.7629, 0.7637], ["Ta", 0.1496, 0.5684, 0.5111], ["Si", 0.5682, 0.3, 0.1182], ["O", 0.6579, 0.2369, 0.0322], ["O", 0.8711, 0.6355, 0.443], ["O", 0.6341, 0.4393, 0.6702], ["O", 0.0914, 0.2116, 0.5062], ["O", 0.5135, 0.7437, 0.3895], ["O", 0.2104, 0.4086, 0.47], ["Ta", 0.1854, 0.2734, 0.3883]]}, "structure_after_r2scan": {"lattice_angstrom": [[11.752, 0.313, 0.089], [0.313, 11.918, -0.251], [0.089, -0.251, 11.406]], "sites_fractional": [["O", 0.0838, 0.8062, 0.7347], ["O", 0.706, 0.2324, 0.5661], ["O", 0.8411, 0.6067, 0.7128], ["O", 0.5119, 0.2295, 0.1987], ["O", 0.6593, 0.6839, 0.977], ["O", 0.825, 0.8226, 0.8873], ["Si", 0.0482, 0.8215, 0.6011], ["Si", 0.4168, 0.6466, 0.3606], ["Ta", 0.5682, 0.9374, 0.1586], ["Si", 0.9784, 0.3699, 0.2263], ["Si", 0.1811, 0.1121, 0.7913], ["Si", 0.1868, 0.6537, 0.2416], ["Si", 0.6187, 0.4731, 0.3172], ["O", 0.1467, 0.5741, 0.3446], ["O", 0.92, 0.2482, 0.2268], ["O", 0.2164, 0.9765, 0.78], ["Si", 0.9051, 0.4916, 0.657], ["O", 0.978, 0.4185, 0.0992], ["O", 0.9033, 0.4441, 0.3241], ["Ta", 0.9428, 0.4405, 0.934], ["O", 0.5148, 0.7937, 0.1257], ["O", 0.5147, 0.4868, 0.8521], ["O", 0.2608, 0.924, 0.9921], ["Si", 0.1912, 0.5799, 0.9738], ["O", 0.9091, 0.634, 0.225], ["O", 0.644, 0.4021, 0.4344], ["O", 0.4194, 0.715, 0.6795], ["O", 0.0781, 0.949, 0.5628], ["O", 0.0225, 0.9209, 0.9426], ["O", 0.0597, 0.1331, 0.7314], ["Ta", 0.3314, 0.0625, 0.9914], ["Si", 0.7684, 0.2075, 0.9305], ["O", 0.9392, 0.014, 0.1494], ["Ta", 0.7659, 0.686, 0.8485], ["O", 0.4783, 0.9985, 0.0363], ["O", 0.4704, 0.0346, 0.2664], ["O", 0.8972, 0.8248, 0.3489], ["O", 0.1893, 0.5871, 0.116], ["Si", 0.5269, 0.7078, 0.0128], ["O", 0.4398, 0.4941, 0.6342], ["O", 0.3186, 0.1447, 0.1353], ["O", 0.8575, 0.3057, 0.9417], ["O", 0.4176, 0.1309, 0.8701], ["Si", 0.8452, 0.772, 0.4679], ["O", 0.1297, 0.1302, 0.2898], ["O", 0.7099, 0.7946, 0.4882], ["O", 0.6664, 0.0317, 0.6544], ["O", 0.911, 0.8174, 0.5823], ["Si", 0.3639, 0.6069, 0.6211], ["O", 0.1065, 0.3494, 0.2774], ["O", 0.5076, 0.9059, 0.7383], ["Si", 0.5948, 0.8361, 0.4226], ["O", 0.4708, 0.5948, 0.0523], ["O", 0.3386, 0.2164, 0.3523], ["Ta", 0.9796, 0.1087, 0.2712], ["O", 0.8425, 0.5628, 0.9373], ["O", 0.637, 0.7191, 0.7515], ["O", 0.4573, 0.3023, 0.7367], ["O", 0.0853, 0.5128, 0.9243], ["O", 0.0179, 0.5192, 0.58], ["O", 0.4719, 0.3741, 0.0386], ["Si", 0.5396, 0.9896, 0.6358], ["O", 0.9056, 0.8109, 0.1104], ["O", 0.3178, 0.6868, 0.2716], ["O", 0.1885, 0.7074, 0.9259], ["O", 0.8661, 0.1014, 0.6457], ["O", 0.8275, 0.0834, 0.9524], ["Si", 0.438, 0.4871, 0.9717], ["Si", 0.7352, 0.1443, 0.6681], ["Si", 0.8466, 0.5695, 0.3267], ["Ta", 0.1545, 0.8594, 0.8781], ["O", 0.3427, 0.6204, 0.4798], ["O", 0.1106, 0.7251, 0.5169], ["Si", 0.5115, 0.4217, 0.7257], ["Ta", 0.01, 0.0939, 0.5764], ["O", 0.6367, 0.3969, 0.1971], ["Si", 0.7047, 0.3679, 0.5557], ["O", 0.7167, 0.203, 0.7979], ["Si", 0.4002, 0.1832, 0.743], ["O", 0.5274, 0.9267, 0.5101], ["O", 0.0921, 0.759, 0.2355], ["O", 0.7103, 0.5691, 0.3097], ["Si", 0.41, 0.1549, 0.2411], ["O", 0.6348, 0.8866, 0.3025], ["O", 0.9455, 0.4164, 0.7648], ["Si", 0.9527, 0.7609, 0.2292], ["O", 0.9304, 0.0823, 0.4222], ["O", 0.4902, 0.5314, 0.3216], ["O", 0.1937, 0.1431, 0.9297], ["O", 0.2652, 0.19, 0.7183], ["O", 0.4556, 0.1, 0.6402], ["O", 0.7107, 0.9497, 0.0855], ["O", 0.3063, 0.5033, 0.9358], ["Ta", 0.8646, 0.9374, 0.0163], ["O", 0.2341, 0.5859, 0.6571], ["O", 0.8294, 0.4181, 0.5667], ["O", 0.4634, 0.7595, 0.8996], ["Si", 0.5085, 0.7749, 0.7666], ["Ta", 0.1512, 0.5638, 0.5129], ["Si", 0.5728, 0.3101, 0.1106], ["O", 0.6629, 0.2406, 0.0231], ["O", 0.8675, 0.6364, 0.4501], ["O", 0.6387, 0.4177, 0.6733], ["O", 0.1009, 0.2069, 0.51], ["O", 0.506, 0.7387, 0.396], ["O", 0.2131, 0.4049, 0.4784], ["Ta", 0.1881, 0.2718, 0.3923]]}, "run_times": ["r²SCAN and HSE06 on the channel's crystal in our DFT code (8 atoms): 44 s on 16 vCPUs (Intel Xeon).", "melt, quench and vibrations of the glass with PET-MAD, 6 runs (107 atoms): 2,480 to 3,565 s each on 4 vCPUs (AMD EPYC).", "r²SCAN relaxation of the glass in our DFT code, 6 runs (107 atoms): 156 to 542 s each on 16 vCPUs (Intel Xeon).", "levels of the glass in our DFT code, once with HSE06 and twice with dielectric-dependent PBE0, 6 runs (107 atoms): 221 to 719 s each on 16 vCPUs (AMD EPYC, Intel Xeon).", "melt and quench of the insulator on the channel with PET-MAD, 10 runs (230 atoms): 543 to 1,361 s each on 16 vCPUs (AMD EPYC, Intel Xeon).", "r²SCAN relaxation of the stack in our DFT code, 10 runs (230 atoms): 227 to 600 s each on 16 vCPUs (AMD EPYC, Intel Xeon)."]}